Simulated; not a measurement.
{"reaction": "[Co(H₂O)₆]²⁺ + C₂H₃N₄⁻ ⇌ [Co(C₂H₃N₄)(H₂O)₅]⁺ + H₂O", "what": "Binding of C₂H₃N₄⁻, to give Co(II) with 1 × 3-amino-1,2,4-triazole, at a net charge of +1", "ligand": {"name": "3-amino-1,2,4-triazole", "as_a_neutral_molecule": "C₂H₄N₄", "SMILES_without_its_movable_protons,_and_with_its_donors_numbered": "c1[n:3]c(N)[n-:1][n:2]1"}, "about": "An equilibrium in water at 25 °C and infinite dilution, of the sort that decides what wet etches, cleans and polishes dissolve and keep in solution. A complex here has one central atom, and is given in its lowest form found, with whatever number of bound waters that has. Ions and ligands are crossed to fill series, so many of these species would really precipitate, polymerise or react further, or form too slowly to be seen, and none of that is considered.", "series": ["Binding of C₂H₃N₄⁻, to give M(II) with 1 × 3-amino-1,2,4-triazole, at a net charge of +1", "Binding of L, with a charge of −1, to give Co(II) with 1 × L, at a net charge of +1", "Binding of C₂H₃N₄⁻, to give Co(II) with n × 3-amino-1,2,4-triazole, at a net charge of +2 − n"], "method": {"solvent": "There are two models of the water, both inside a continuum. The fuller one gives each solute 12 explicit outer waters, beyond any that are bound to its centre. The other has no outer waters. The continuum has no hydrogen bonds, and hydrates small or highly charged ions too weakly, so without outer waters a reaction that neutralises charge is often too favourable by many powers of ten.", "structures": "The learned potential OrbMol-v2, with a cheap continuum and corrections from DFT, searched the number of bound waters, the donors, the protons' places, the shape and the conformation. The lowest forms were then relaxed in B3LYP-D4 by PySCF, in C-PCM water with SMD's radii, with def2-SVP on H to F, def2-TZVP on heavier atoms (less the main groups' f functions), and diffuse functions on N, chalcogens and halogens. They were ranked by their free energy in ωB97M-V, the main method, less 8 kJ/mol for each bound water, which is our estimate of its gain from outer waters. The lowest was given outer waters, as were any close second and any likely form with one or two more bound waters, which may last only among outer ones. The lowest of those was then taken, by that method and the potential's vibrations, or by DFT's own where those were in doubt. It's used in every method. The model with no outer waters uses the form from which that cluster was begun, which needn't be its own lowest. Except under its clusters, a species is described below as it is with no outer waters.", "outer_waters": "The learned potential searched about 250 arrangements of the outer waters on that form, and B3LYP-D4 relaxed the whole of the likeliest cluster in which the solute keeps its protons and ligands. Its vibrations are from one-sided differences of DFT's forces, less the potential's estimate of their anharmonic error. A solute X has the chemical potential of X(H₂O)₁₂, less that of (H₂O)₁₂ at a twelfth of the liquid's concentration. One minimum so stands for the liquid's many arrangements. Bound waters may come off as it relaxes, which leaves more than 12 outer ones, and those further ones are subtracted at water's own chemical potential. The solute's conformation isn't searched again among the waters, so it may keep an inner hydrogen bond that they would really open. A free ligand, or an ion with only water's ligands, usually has the mean of two or three independent searches. Any CCSD(T) value with outer waters is ωB97M-V's, plus what CCSD(T) changes in the reaction without them, in which each proton is for this counted as H₃O⁺ less H₂O. There is none if a species has another form among the waters.", "free_energies": "All methods share the terms for nuclear motion: a rigid rotor with B3LYP-D4's unscaled harmonic vibrations, from differences of its forces, with Grimme's free-rotor entropy for modes under about 100 cm⁻¹. Small imaginary wavenumbers, which waters' nearly free turns often give, count as real. The terms include the spin's multiplicity and the symmetry number, which for a complex and its clusters is that of its donors on the nearest ideal polyhedron, halved if it's chiral and its ligand isn't. A linear complex has the whole molecule's, if that is larger. Other forms, conformers and orbital degeneracy aren't counted. Solutes are at 1 mol/L, and water is the pure liquid.", "energies": "Final energies are single points by PySCF, in the def2-TZVPD basis with density fitting, in SMD's continuum of water at 25 °C, with SMD18's radii for Br and I and at least 2 Å for each metal. Elements past Kr have def2's scalar-relativistic core potentials, and there is no other relativity, no spin–orbit coupling and no counterpoise correction. The second continuum is C-PCM, with 1.2 times the van der Waals radii (1.32 Å for H, and at least 2.4 Å for metals) and no surface tensions. The values in a vacuum are on the same structures. There most ions with two or more negative charges don't bind their last electrons, which only the basis holds in. Open shells are unrestricted. Several fillings of the centre's open shell were tried where its levels lie close.", "water": "With outer waters, a water molecule's chemical potential is the step from (H₂O)₁₂ to (H₂O)₁₃, by the means of about 16 searches of each. Without them, it's that of one molecule in the continuum, at 55.34 mol/L.", "properties": "Charges, spins and Wiberg's bond orders are of ωB97M-V's orbitals in SMD, in intrinsic atomic orbitals that are built on the free atoms' Hartree–Fock orbitals. The frontier levels are that calculation's too, where the lowest empty one is often a diffuse state, and the dipole is about the centre of mass.", "tests": "Of 464 species that were searched again with twice the starts, 13 came out over 14 kJ/mol lower with outer waters, which is 2.5 powers of ten in a constant, and 13 as much higher. The largest fall was 25 kJ/mol. Of 925 searches of outer waters on ions that had several, 1 ended over 25 kJ/mol above their middle one, or the lower of two. Such a stray is left out, but wouldn't be noticed in a complex with a ligand, which nearly always has only one. In 189 reactions with no outer waters, ωB97M-V/def2-QZVPPD was 2.9 kJ/mol from the main method on average (4.2% of their free energies' mean size). In 189 reactions with no outer waters, ωB97M-V by Psi4 was 0.9 kJ/mol from the main method on average (1.3% of their free energies' mean size).", "runs": "The runs below include those on rival forms, whose warnings needn't apply to the forms that are used."}, "results": [{"model": "with 12 outer waters", "equation": "[Co(H₂O)₆]²⁺ + C₂H₃N₄⁻ ⇌ [Co(C₂H₃N₄)(H₂O)₅]⁺ + H₂O", "known_error": "Against 553 binding constants that were measured, or follow from measured constants, ωB97M-V's values with 12 outer waters were 2.5 powers of ten off on average (50% of their mean size), with a mean error of +1.8. The other methods' average misses were: PBE0-D3(BJ) 3.3, r²SCAN-D4 2.9, CCSD(T) 2.5 (on 131). Between like-charged cases that differ only in the ion or the ligand, the 2741 changes were off by 67% of their measured mean size, and 92% of the 1754 of a power of ten or more had the right sign. Within one oxidation state, the 2708 changes were off by 67% of their measured mean size, and 92% of the 1736 of a power of ten or more had the right sign. The check of ωB97M-V, whose marks were 2 powers of ten, 50% and 85%, was missed. For the 270 with a ligand that we class, like this one, as binding by one donor, the mean error was +0.3, with a standard deviation of 1.9. For the 137 with this case's charges, the mean error was +1.3, with a standard deviation of 2.0. For the 52 with this ion, the mean error was +2.8, with a standard deviation of 2.4. Too few have this ligand to give an error for those.", "scatter": "Independent searches of one solute's outer waters scatter by about 6 kJ/mol, which here is a standard deviation of about 1.3 in the value.", "log₁₀ K of binding": {"ωB97M-V": 8.2, "PBE0-D3(BJ)": 8.2, "r²SCAN-D4": 8.5}, "agreement": "The 3 methods agree in sign, and span 0.3, or 4% of ωB97M-V's value. They share the structures and the model of the water, whose errors aren't in that spread."}, {"model": "with no outer waters", "equation": "[Co(H₂O)₆]²⁺ + C₂H₃N₄⁻ ⇌ [Co(C₂H₃N₄)(H₂O)₅]⁺ + H₂O", "known_error": "Against 553 binding constants that were measured, or follow from measured constants, ωB97M-V's values with no outer waters were 9.3 powers of ten off on average (185% of their mean size), with a mean error of +9.3. The other methods' average misses were: PBE0-D3(BJ) 10.0, r²SCAN-D4 10.1, LC-ωPBE-D3(BJ) 10.4, CCSD(T) 9.1 (on 188). Between like-charged cases that differ only in the ion or the ligand, the 2741 changes were off by 121% of their measured mean size, and 93% of the 1754 of a power of ten or more had the right sign. Within one oxidation state, the 2708 changes were off by 120% of their measured mean size, and 93% of the 1736 of a power of ten or more had the right sign. The check of ωB97M-V, whose marks were 2 powers of ten, 50% and 85%, was missed. For the 270 with a ligand that we class, like this one, as binding by one donor, the mean error was +6.9, with a standard deviation of 5.1. For the 137 with this case's charges, the mean error was +7.7, with a standard deviation of 4.2. For the 52 with this ion, the mean error was +7.8, with a standard deviation of 5.1. Too few have this ligand to give an error for those.", "log₁₀ K of binding": {"ωB97M-V": 9.7, "PBE0-D3(BJ)": 11.3, "r²SCAN-D4": 10.9, "LC-ωPBE-D3(BJ)": 11.2}, "agreement": "The 4 methods agree in sign, and span 1.6, or 16% of ωB97M-V's value. They share the structures and the model of the water, whose errors aren't in that spread.", "in_another_continuum": {"ωB97M-V in C-PCM": 13.5}}], "free_energy's_parts_kJ_per_mol": {"ωB97M-V energy in a vacuum": -929.5, "ωB97M-V SMD solvation": 850.5, "B3LYP-D4 nuclear motion, with spin and symmetry": 23.7, "total with no outer waters": -55.3, "ωB97M-V change to the model with outer waters": 8.7, "total with 12 outer waters": -46.6}, "species": [{"species": "[Co(H₂O)₆]²⁺", "spin": "quartet", "spins_tried": ["quartet"], "ωB97M-V_⟨S²⟩": 3.754, "coordination_number": 6, "shape": "octahedral", "bonds_to_the_centre": [{"donor": "H₂O", "B3LYP-D4_lengths_Å": [2.112, 2.113, 2.113, 2.126, 2.126, 2.126], "ωB97M-V_bond_orders": [0.16, 0.16, 0.16, 0.16, 0.16, 0.16]}], "ωB97M-V_charges_e": {"Co": 1.44, "H₂O, on average": 0.09}, "ωB97M-V_spin_on_the_centre": 2.8, "most_positive_proton": {"on": "O", "ωB97M-V_charge_e": 0.436, "B3LYP-D4_bond_length_Å": 0.971}, "ωB97M-V_levels_eV": {"highest filled": -10.672, "lowest empty": 0.311}, "ωB97M-V_dipole_D": 8.37, "ωB97M-V_SMD_solvation_energy_kJ_per_mol": -928.8, "B3LYP-D4_zero_point_energy_kJ_per_mol": 384.8, "B3LYP-D4_symmetric_stretch_of_the_bonds_to_the_centre_cm⁻¹": 346, "symmetry_number": 24, "searched": {"relaxations by the learned potential": 396, "constitutions ranked by DFT": 13, "forms that DFT began to relax": 12}, "other_forms": [{"form": "[Co(H₂O)₅]²⁺", "spin": "quartet", "shape": "trigonal bipyramidal", "donors": {"H₂O": 5}, "free_energy_above_it_with_no_outer_waters_kJ_per_mol": {"ωB97M-V": 27.5, "PBE0-D3(BJ)": 23.6, "r²SCAN-D4": 29.8, "LC-ωPBE-D3(BJ)": 21.7}}], "its_clusters_with_outer_waters": [{"hydrogen_bonds_given_to_the_outer_waters": 12, "hydrogen_bonds_taken_from_them": 6, "ωB97M-V_charge_on_them_e": 0.52, "B3LYP-D4_bonds_to_the_centre_Å": {"H₂O": [2.138, 2.142, 2.143, 2.153, 2.156, 2.156]}, "ωB97M-V_chemical_potential_less_that_with_no_outer_waters_kJ_per_mol": -12.3}, {"hydrogen_bonds_given_to_the_outer_waters": 12, "hydrogen_bonds_taken_from_them": 3, "ωB97M-V_charge_on_them_e": 0.63, "B3LYP-D4_bonds_to_the_centre_Å": {"H₂O": [2.072, 2.134, 2.137, 2.148, 2.15, 2.172]}, "ωB97M-V_chemical_potential_less_that_with_no_outer_waters_kJ_per_mol": -23.4}, {"hydrogen_bonds_given_to_the_outer_waters": 12, "hydrogen_bonds_taken_from_them": 4, "ωB97M-V_charge_on_them_e": 0.59, "B3LYP-D4_bonds_to_the_centre_Å": {"H₂O": [2.073, 2.13, 2.151, 2.156, 2.162, 2.167]}, "ωB97M-V_chemical_potential_less_that_with_no_outer_waters_kJ_per_mol": -14.9}]}, {"species": "C₂H₃N₄⁻", "spin": "singlet", "most_positive_proton": {"on": "N", "ωB97M-V_charge_e": 0.317, "B3LYP-D4_bond_length_Å": 1.018}, "ωB97M-V_most_negative_donor's_charge_e": -0.63, "ωB97M-V_levels_eV": {"highest filled": -7.702, "lowest empty": 1.416}, "ωB97M-V_dipole_D": 4.7, "ωB97M-V_SMD_solvation_energy_kJ_per_mol": -287.4, "B3LYP-D4_zero_point_energy_kJ_per_mol": 166.2, "symmetry_number": 1, "searched": {"relaxations by the learned potential": 132, "constitutions ranked by DFT": 1, "forms that DFT began to relax": 2}, "its_clusters_with_outer_waters": [{"hydrogen_bonds_given_to_the_outer_waters": 1, "hydrogen_bonds_taken_from_them": 5, "ωB97M-V_charge_on_them_e": -0.44, "ωB97M-V_chemical_potential_less_that_with_no_outer_waters_kJ_per_mol": -9.5}, {"hydrogen_bonds_given_to_the_outer_waters": 2, "hydrogen_bonds_taken_from_them": 5, "ωB97M-V_charge_on_them_e": -0.41, "ωB97M-V_chemical_potential_less_that_with_no_outer_waters_kJ_per_mol": -6.8}, {"hydrogen_bonds_given_to_the_outer_waters": 2, "hydrogen_bonds_taken_from_them": 6, "ωB97M-V_charge_on_them_e": -0.43, "ωB97M-V_chemical_potential_less_that_with_no_outer_waters_kJ_per_mol": -11.6}]}, {"species": "[Co(C₂H₃N₄)(H₂O)₅]⁺", "spin": "quartet", "spins_tried": ["quartet"], "ωB97M-V_⟨S²⟩": 3.755, "coordination_number": 6, "shape": "octahedral", "opposite_each_other": ["H₂O and H₂O", "H₂O and H₂O", "H₂O and ring N (like atom 1) of C₂H₃N₄"], "bonds_to_the_centre": [{"donor": "ring N (like atom 1) of C₂H₃N₄", "B3LYP-D4_lengths_Å": [2.068], "ωB97M-V_bond_orders": [0.25]}, {"donor": "H₂O", "B3LYP-D4_lengths_Å": [2.129, 2.139, 2.142, 2.163, 2.167], "ωB97M-V_bond_orders": [0.16, 0.15, 0.15, 0.14, 0.15]}], "ωB97M-V_charges_e": {"Co": 1.41, "C₂H₃N₄": -0.66, "H₂O, on average": 0.05}, "ωB97M-V_spin_on_the_centre": 2.79, "most_positive_proton": {"on": "O", "ωB97M-V_charge_e": 0.434, "B3LYP-D4_bond_length_Å": 0.971}, "ωB97M-V_levels_eV": {"highest filled": -9.173, "lowest empty": 0.509}, "ωB97M-V_dipole_D": 11.51, "ωB97M-V_SMD_solvation_energy_kJ_per_mol": -334.9, "B3LYP-D4_zero_point_energy_kJ_per_mol": 496.3, "symmetry_number": 4, "searched": {"relaxations by the learned potential": 176, "constitutions ranked by DFT": 32, "forms that DFT began to relax": 9}, "other_forms": [{"form": "[Co(C₂H₄N₄)(OH)(H₂O)₄]⁺", "spin": "quartet", "shape": "octahedral", "donors": {"ring N (like atom 1) of C₂H₄N₄": 1, "H₂O": 4, "OH": 1}, "the_ligands'_movable_protons_are_on": {"ring N (like atom 3)": 1}, "free_energy_above_it_with_no_outer_waters_kJ_per_mol": {"ωB97M-V": 8.5, "PBE0-D3(BJ)": 7.2, "r²SCAN-D4": 0.4, "LC-ωPBE-D3(BJ)": 3.7}}, {"form": "[Co(C₂H₄N₄)(OH)(H₂O)₃]⁺", "spin": "quartet", "shape": "square pyramidal", "donors": {"ring N (like atom 1) of C₂H₄N₄": 1, "H₂O": 3, "OH": 1}, "the_ligands'_movable_protons_are_on": {"ring N (like atom 3)": 1}, "free_energy_above_it_with_no_outer_waters_kJ_per_mol": {"ωB97M-V": 10.4, "PBE0-D3(BJ)": 5.6, "r²SCAN-D4": 2.9, "LC-ωPBE-D3(BJ)": -0.3}}], "B3LYP-D4_harmonic_wavenumbers_cm⁻¹": "5 37 50 60 70 83 108 122 132 138 146 157 176 196 213 217 236 248 293 298 310 312 332 393 394 397 407 423 482 523 551 554 556 640 698 724 740 889 907 920 997 1020 1101 1145 1189 1232 1319 1396 1509 1525 1582 1585 1586 1586 1587 1615 3038 3217 3238 3474 3550 3751 3752 3753 3801 3802 3827 3827 3828", "B3LYP-D4_atoms_Å": "Co 0.000 0.000 0.000; C -0.470 -1.229 -3.892; N 0.877 -1.167 -4.003; C 1.252 -0.848 -2.753; N 2.579 -0.664 -2.294; N 0.209 -0.717 -1.928; N -0.911 -0.975 -2.663; H -1.140 -1.463 -4.720; H 3.151 -0.214 -3.012; H 3.021 -1.565 -2.089; O -2.112 -0.319 -0.369; O -0.259 0.772 1.978; O -0.276 2.011 -0.745; O 0.066 -1.906 0.975; O 2.083 0.405 0.173; H -2.040 -0.654 -1.305; H -2.505 -1.040 0.146; H -0.133 1.731 2.064; H -1.124 0.591 2.379; H -0.423 2.053 -1.704; H 0.472 2.606 -0.576; H 0.175 -2.659 0.371; H 0.760 -2.012 1.647; H 2.450 0.071 -0.702; H 2.553 -0.079 0.870", "forms_compared_with_outer_waters": {"about": "Each is from its own search, and as DFT left it. Their free energies are by ωB97M-V and the learned potential's vibrations, and are unsure by about 10 kJ/mol. ", "forms": [{"form": "[Co(C₂H₃N₄)(H₂O)₅]⁺", "spin": "quartet", "shape": "octahedral", "donors": {"ring N (like atom 1) of C₂H₃N₄": 1, "H₂O": 5}, "free_energy_kJ_per_mol": 0}, {"form": "[Co(C₂H₄N₄)(OH)(H₂O)₄]⁺", "spin": "quartet", "shape": "octahedral", "donors": {"ring N (like atom 1) of C₂H₄N₄": 1, "H₂O": 4, "OH": 1}, "the_ligands'_movable_protons_are_on": {"ring N (like atom 3)": 1}, "free_energy_kJ_per_mol": 9}]}, "its_clusters_with_outer_waters": [{"hydrogen_bonds_given_to_the_outer_waters": 9, "hydrogen_bonds_taken_from_them": 7, "ωB97M-V_charge_on_them_e": 0.16, "B3LYP-D4_bonds_to_the_centre_Å": {"ring N (like atom 1) of C₂H₃N₄": [2.077], "H₂O": [2.123, 2.141, 2.156, 2.17, 2.19]}, "ωB97M-V_chemical_potential_less_that_with_no_outer_waters_kJ_per_mol": -26.6}], "the_first_cluster's_B3LYP-D4_atoms_Å": "Co 0.000 0.000 0.000; C 0.142 -2.369 -3.447; N 1.458 -2.048 -3.424; C 1.549 -1.260 -2.331; N 2.729 -0.710 -1.860; N 0.371 -1.101 -1.721; N -0.548 -1.815 -2.462; H -0.314 -3.007 -4.204; H 2.625 0.271 -1.591; H 3.511 -0.843 -2.498; O -1.927 0.577 -0.680; O -0.276 1.270 1.738; O 1.122 1.584 -0.903; O -1.063 -1.508 1.116; O 1.905 -0.652 0.861; H -2.042 0.788 -1.638; H -2.418 1.220 -0.133; H 0.305 2.064 1.660; H -1.206 1.606 1.768; H 0.877 1.902 -1.806; H 1.343 2.345 -0.328; H -1.526 -2.139 0.500; H -0.454 -2.023 1.690; H 2.478 -0.967 0.131; H 1.754 -1.405 1.480; O -2.324 -2.969 -0.750; H -3.223 -2.621 -0.850; H -1.790 -2.542 -1.482; O 1.680 3.131 1.318; H 2.302 2.574 1.853; H 1.748 4.036 1.656; O 0.737 0.120 4.028; H 0.226 0.319 4.826; H 0.254 0.550 3.281; O 3.768 -2.622 -4.798; H 4.283 -3.230 -4.248; H 2.902 -2.491 -4.311; O -3.225 -0.630 2.619; H -2.429 -0.968 2.142; H -3.004 -0.706 3.560; O 4.562 -0.009 -4.945; H 4.387 -0.980 -4.851; H 4.959 0.261 -4.103; O 0.958 -2.295 2.794; H 0.888 -1.540 3.429; H 1.277 -3.061 3.292; O 3.052 1.182 2.638; H 2.782 0.537 1.946; H 2.435 0.970 3.367; O -1.917 0.675 -3.384; H -1.596 -0.245 -3.295; H -1.094 1.207 -3.497; O 0.465 2.095 -3.485; H 1.038 1.561 -4.100; H 0.442 2.991 -3.854; O 1.846 0.482 -5.154; H 1.566 -0.398 -4.841; H 2.830 0.444 -5.072; O -2.924 1.847 1.578; H -3.193 1.018 2.053; H -3.404 2.579 1.991"}], "run_times": ["a search by a learned potential (OrbMol-v2, with a cheap continuum), with single points by B3LYP-D4 in C-PCM water in PySCF, 4 runs (3 to 22 atoms): 18 to 286 s each on 8 vCPUs (AMD EPYC).", "relaxation of the likeliest forms by B3LYP-D4 in C-PCM water, in PySCF, 2 runs (22 atoms): 819 to 1,046 s each on 8 vCPUs (AMD EPYC, Intel Xeon).", "a search by a learned potential (OrbMol-v2, with a cheap continuum), with single points and forces by B3LYP-D4 in C-PCM water in PySCF, 2 runs (22 to 25 atoms): 264 to 2,012 s each on 8 vCPUs (AMD EPYC, Intel Xeon).", "relaxation of the likeliest forms by B3LYP-D4 in C-PCM water, in PySCF, 2 runs (3 to 9 atoms): 17 to 46 s each on 4 vCPUs (AMD EPYC).", "vibrations by B3LYP-D4 in C-PCM water, in PySCF, 2 runs (3 to 9 atoms): 5 to 106 s each on 4 vCPUs (AMD EPYC).", "def2-TZVPD single points in PySCF, in four functionals in SMD water, and in ωB97M-V also in C-PCM and a vacuum, 10 runs (3 to 25 atoms): 11 to 1,672 s each on 4 vCPUs (AMD EPYC, Intel Xeon).", "vibrations by B3LYP-D4 in C-PCM water, in PySCF, 5 runs (16 to 25 atoms): 251 to 1,422 s each on 16 vCPUs (AMD EPYC, Intel Xeon).", "a search of outer waters by a learned potential (OrbMol-v2, with a cheap continuum), 8 runs (45 to 61 atoms): 541 to 1,375 s each on 32 vCPUs (AMD EPYC, Intel Xeon).", "relaxation with outer waters by B3LYP-D4 in C-PCM water, in PySCF, 6 runs (45 to 55 atoms): 296 to 1,806 s each on 16 vCPUs (AMD EPYC, Intel Xeon).", "vibrations with outer waters by B3LYP-D4 in C-PCM water, in PySCF, 17 runs (45 to 61 atoms): 1,395 to 3,905 s each on 32 vCPUs (AMD EPYC, Intel Xeon).", "def2-TZVPD single points in PySCF, in three functionals in SMD water, 6 runs (45 to 55 atoms): 493 to 1,709 s each on 16 vCPUs (AMD EPYC).", "relaxation of the likeliest forms by B3LYP-D4 in C-PCM water, in PySCF (25 atoms): 2,373 s on 16 vCPUs (Intel Xeon).", "relaxation with outer waters by B3LYP-D4 in C-PCM water, in PySCF, 2 runs (61 atoms): 1,755 to 2,312 s each on 32 vCPUs (AMD EPYC).", "def2-TZVPD single points in PySCF, in three functionals in SMD water, 2 runs (61 atoms): 1,211 to 1,323 s each on 32 vCPUs (AMD EPYC)."]}